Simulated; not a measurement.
{"formula": "RbVBP2O8(OH)", "space_group": "P2_1/c", "property": "relaxed structure and formation energy", "method": {"name": "r²SCAN+U (U = 1 eV on V)", "program": "dft", "known_error": "On oxides and halides with a U in our tests, it missed measured formation enthalpies by 0.03 eV per atom and volumes by 1% on average. Its competing phases and elements may have used any of our builds. Put on one zero, their energies agreed within 0.13 meV per atom in nine of ten, but about one magnetic run in fifty ended in another state."}, "notes": ["The hull is built from a list of measured and predicted phases of these elements, in the same method. Most of those were relaxed by a learned potential and then loosely by DFT, which in a few left the potential's cell as it was.", "The energies of the metals with a U, and of O₂, F₂ and Cl₂, each have a shift that is fitted to measured formation enthalpies.", "A label such as P1 counts that element's sites, in the structure's order.", "Our list of phases has no other structure of this formula, so none was compared.", "In our tests on oxides, the gap in r²SCAN with a U missed measured ones by 0.5 eV on average, and was about as often too wide as too narrow.", "r²SCAN+U can choose the wrong magnetic order, or give one to a crystal that really has none."], "caution": "Some of these results are doubtful; see the notes after them.", "values": {"formation_energy_eV_per_atom": -2.48, "energy_above_hull_meV_per_atom": 0, "band_gap_eV": 1.58, "gap_is_direct": true, "least_direct_gap_eV": 1.58, "density_g_per_cm3": 3.15, "volume_Å3_per_atom": 12.45, "magnetic_order": "ferromagnetic", "kind_of_order_is_decided_in_this_method": false, "net_moment_μB_per_formula_unit": 2.0, "dimensions_of_bonding": 3, "is_polar": false, "nearest_neighbours_Å": {"H–O": 0.96, "B–O": 1.46, "P–O": 1.52, "V–O": 1.96, "Rb–O": 2.95}, "neighbours": {"Rb": "10 O at 2.95 to 3.35 Å [2 more O at 3.77 to 3.80 Å]", "V": "6 O at 1.96 to 2.11 Å [VO₆ octahedron, angles 85 to 98°]", "H": "1 O at 0.96 Å, facing 1 O at 2.64 Å (O–H···O 121°)", "B": "4 O (2 at 1.46, 1 at 1.47 and 1 at 1.49 Å)", "P1 and P2": "4 O at 1.52 to 1.58 Å", "O1, O6 and O7": "1 P at 1.52 Å, 1 V at 1.96 to 2.01 Å (P–O–V 128 to 141°) and 1 Rb at 2.95 to 3.22 Å", "O2": "1 P at 1.53 Å, 1 V at 1.98 Å (P–O–V 134°) and 1 Rb at 3.35 Å", "O3": "1 P at 1.52 Å, 1 V at 2.02 Å (P–O–V 140°) and 2 Rb at 2.97 and 3.08 Å", "O4": "1 B at 1.46 Å, 1 P at 1.58 Å (B–O–P 124°) and 2 Rb at 3.10 and 3.29 Å", "O5": "1 H at 0.96 Å, 1 B at 1.49 Å, 1 V at 2.11 Å (B–O–V 118°) and 1 Rb at 3.16 Å", "O8": "1 B at 1.46 Å, 1 P at 1.56 Å (B–O–P 129°) and 1 Rb at 2.95 Å", "O9": "1 B at 1.47 Å and 1 P at 1.55 Å (B–O–P 134°)"}, "shortest_distances_of_other_pairs_Å": {"Rb–B": 3.29, "Rb–P": 3.64, "Rb–Rb": 3.89, "Rb–V": 3.96}, "lowest_mixture_of_other_formulas": [{"formula": "RbVP2O7", "space_group": "P2_1/c", "share_of_atoms": 0.611, "formation_energy_eV_per_atom": -2.606, "structure_is_from": "the Materials Project"}, {"formula": "RbB5O7(OH)2·H2O", "space_group": "P2_1/c", "share_of_atoms": 0.222, "formation_energy_eV_per_atom": -2.219, "structure_is_by_analogy": true}, {"formula": "VPO4·H2O", "space_group": "C2/c", "share_of_atoms": 0.1, "formation_energy_eV_per_atom": -2.11, "structure_is_by_analogy": true}, {"formula": "BPO4", "space_group": "I-4", "share_of_atoms": 0.067, "formation_energy_eV_per_atom": -2.579, "structure_is_from": "the Materials Project"}], "energy_above_that_mixture_meV_per_atom": -11}, "structure": {"cell": {"a": 9.43, "b": 8.344, "c": 9.708, "beta": 101.94}, "sites": [["Rb", "4e", 0.1886, 0.0999, 0.0644], ["V", "4e", 0.2096, 0.6511, 0.9382], ["H", "4e", 0.4016, 0.0807, 0.5082], ["B", "4e", 0.3341, 0.061, 0.6965], ["P", "4e", 0.0747, 0.5615, 0.2101], ["P", "4e", 0.4211, 0.7414, 0.721], ["O", "4e", 0.0741, 0.5148, 0.808], ["O", "4e", 0.0894, 0.6643, 0.0829], ["O", "4e", 0.1035, 0.6533, 0.3485], ["O", "4e", 0.1896, 0.0789, 0.7257], ["O", "4e", 0.315, 0.0527, 0.5409], ["O", "4e", 0.3513, 0.6314, 0.8128], ["O", "4e", 0.3595, 0.7162, 0.5653], ["O", "4e", 0.4128, 0.2071, 0.7488], ["O", "4e", 0.4112, 0.5806, 0.2649]], "relaxed_in": "r²SCAN+U (U = 1 eV on V)", "before_relaxation": {"source": "a measured one from the Crystallography Open Database", "space_group": "P2_1/c", "cell": {"a": 9.379, "b": 8.33, "c": 9.67, "beta": 102.08}, "sites": [["Rb", "4e", 0.1882, 0.1016, 0.0601], ["V", "4e", 0.2107, 0.6502, 0.9338], ["H", "4e", 0.363, 0.077, 0.504], ["B", "4e", 0.3343, 0.059, 0.6957], ["P", "4e", 0.074, 0.5647, 0.2075], ["P", "4e", 0.422, 0.7406, 0.7171], ["O", "4e", 0.0761, 0.5085, 0.8073], ["O", "4e", 0.0891, 0.6657, 0.0805], ["O", "4e", 0.1059, 0.6574, 0.3463], ["O", "4e", 0.1874, 0.0768, 0.7232], ["O", "4e", 0.3168, 0.0496, 0.5384], ["O", "4e", 0.348, 0.6288, 0.8027], ["O", "4e", 0.3658, 0.7223, 0.5597], ["O", "4e", 0.4113, 0.2059, 0.749], ["O", "4e", 0.4111, 0.5829, 0.2643]]}}, "measured": ["Measured at an unlisted temperature: a = 9.379 Å, b = 8.330 Å, c = 9.670 Å and β = 102.08° (Engelhardt et al., Zeitschrift für Kristallographie - New Crystal Structures 215, 203, 2000; COD 8101263). The relaxed volume is 1.2% larger. In the measured cell, the relaxed fractional coordinates put every atom but H within 0.11 Å of its measured place, and every H within 0.36 Å. A measured place of H is often rough, above all where it was found with X-rays, which hardly see H and put it too near the atom that it is bonded to."], "notes_on_the_results": {"notes": ["DFT reaches this structure both by itself and after a learned potential has taken the relaxation's first steps. No distortion of lower symmetry was looked for, except any that an order of spins or orbitals brings, so the crystal may be unstable against one.", "The lowest orders that were compared lie within 1 meV per magnetic atom of each other, so in this method the crystal would order only below about 10 K, if at all, unless other pairs of spins couple more strongly.", "Through its 6 O, V shares corners with 1 B and 5 P. Through its 4 O, B shares corners with 1 V and 3 P. Through its 4 O, P1 shares corners with 3 V and 1 B. Through its 4 O, P2 shares corners with 2 V and 2 B. That count leaves out Rb.", "The formation energy is relative to bcc Rb, V's fitted energy, H₂ molecules, α-rhombohedral B, black P (measured enthalpies usually start from red P or else from white P, which lies higher) and O₂'s fitted energy.", "The relaxed crystal is itself among the listed phases, one from the Materials Project, and the Materials Project or the COD lists a sample in its space group.", "The magnetic order is undecided, since the lowest states are too close to rank with confidence.", "Occupations of the d shells' natural orbitals, out of 1 for each spin, with U = 1 eV on V: V, majority 0.99 × 2, 0.25, 0.20, 0.13 and minority 0.21, 0.18, 0.10, 0.07, 0.05.", "The electrons with a U may settle in several states, and this is the lowest that a search found in this cell.", "The band gap is direct, at Γ. Both edges of the gap belong to the majority spin."]}, "run_times": {"relaxation_and_ground_state": ["The learned potential PET-OMat, first guess at the structure, which DFT may not use (60 atoms): 16 s on 4 vCPUs (Intel Xeon).", "r²SCAN+U single point, 29 runs: from 11 s (60 atoms, 18 k-points, light settings) to 3.6 min (60 atoms, 60 k-points, spin-polarised) on 16 vCPUs (AMD EPYC), summing to 19 min.", "r²SCAN+U search for the lowest filling of the orbitals, 3 runs (60 atoms, 6 k-points, spin-polarised, light settings): 42 s to 3.3 min each on 16 vCPUs (AMD EPYC), summing to 6.7 min.", "r²SCAN+U relaxation, 2 runs (60 atoms, spin-polarised, 9 steps): 45 s (8 k-points) and 71 s (18 k-points) on 16 vCPUs (AMD EPYC).", "r²SCAN+U single point with band energies, 2 runs (60 atoms, 60 k-points, spin-polarised): 61 s (bands at 22 k-points) and 1.7 min (bands at 46 k-points) on 16 vCPUs (AMD EPYC).", "Together these used 8.2 vCPU-hours."]}}